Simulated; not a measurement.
{"formula": "Na2MnBr2Cl2", "space_group": "Cmmm", "property": "Bader charges", "method": {"name": "r²SCAN+U+rVV10 (U = 1.7 eV on Mn), with Bader's analysis of the density", "program": "our DFT code", "known_error": "In our tests on over 100 crystals, our DFT code's and VASP's mean charges of an element differed by 0.01 e in the median, and by about 0.3 e at most, in perchlorates, where our DFT code's match a calculation with all the electrons."}, "notes": ["A Bader charge is not an oxidation state: in a salt it's usually smaller, and in an alloy it also counts how the atoms share the space.", "Our own script averages the atoms' charges, and gives any maximum of the density on a bond between two like atoms of a non-metal or metalloid to those atoms.", "The remaining notes are on the crystal's structure and ground state.", "In our tests on five chlorides and bromides, the gap in r²SCAN with a U was up to 1.5 eV too narrow.", "r²SCAN+U+rVV10 can choose the wrong magnetic order, or give one to a crystal that really has none."], "values": {"mean_charges_e": {"Na": 0.88, "Mn": 1.39, "Br": -0.74, "Cl": -0.83}, "mean_basin_volumes_Å3": {"Na": 9.1, "Mn": 12.0, "Br": 38.6, "Cl": 33.2}}, "structure": {"cell": {"a": 7.773, "b": 11.631, "c": 3.884}, "sites": [["Na", "4e", 0.25, 0.25, 0], ["Mn", "2c", 0.5, 0, 0.5], ["Br", "4g", 0.2567, 0, 0], ["Cl", "4j", 0, 0.2797, 0.5]], "relaxed_in": "r²SCAN+U+rVV10 (U = 1.7 eV on Mn)", "starting_structure": "a calculated one, made by putting other elements into a structure from the Materials Project or the Crystallography Open Database and relaxing it with the learned potential PET-OMat"}, "ground_state": {"method": "r²SCAN+U+rVV10", "program": "our DFT code", "energy_above_hull_meV_per_atom": 1, "magnetic_order": "antiferromagnetic"}, "run_times": {"this_property": ["Our DFT code, r²SCAN+U+rVV10 single point with Bader charges (14 atoms, 160 k-points, spin-polarised): 44 s on 16 vCPUs (Intel Xeon)."]}}